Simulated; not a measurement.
{"series": "Binding of F⁻, to give M(IV) with 6 × fluoride, at a net charge of −2", "what_changes": "the element M", "about": "These values are gathered from the members' own records, and the series may have further members that aren't given here. A pair of members is compared in the methods that have both. The methods disagree on it if two put it in opposite orders, each by more than any stated margin, and it's otherwise too close to tell if one is within that margin. Signs are counted likewise. A percentage is null where the mean size is within the margin. Agreement between methods doesn't show that they're right.", "quantities": [{"quantity": "log₁₀ K of binding, with 12 outer waters", "methods_and_checks": ["Single points in def2-TZVPD and SMD water, with any CCSD(T) in a local approximation (DLPNO) and near its basis limit, on B3LYP-D4's structures and vibrations of the lowest forms that a learned potential proposed, at 25 °C. Any CCSD(T) has ωB97M-V's outer waters. All methods share their arrangements, which scatter by about 6 kJ/mol a solute, so small differences between members may be chance. Against 553 binding constants that were measured, or follow from measured constants, ωB97M-V's values with 12 outer waters were 2.5 powers of ten off on average (50% of their mean size), with a mean error of +1.8. The other methods' average misses were: PBE0-D3(BJ) 3.3, r²SCAN-D4 2.9, CCSD(T) 2.5 (on 131). Between like-charged cases that differ only in the ion or the ligand, the 2741 changes were off by 67% of their measured mean size, and 92% of the 1754 of a power of ten or more had the right sign. Within one oxidation state, the 2708 changes were off by 67% of their measured mean size, and 92% of the 1736 of a power of ten or more had the right sign. The check of ωB97M-V, whose marks were 2 powers of ten, 50% and 85%, was missed.", {"for": ["Ti"], "about": "The local approximation can err more for a metal's oxo ions than for other species. On seven such reactions it was within 0.04 eV of canonical CCSD(T) for four, and off by 1.0, 2.2 and 2.3 powers of ten for the rest, the last being for HMnO₄'s pKa with no outer waters, which it puts at −2.0 against the canonical −4.3 (about 50% off)."}], "members": [{"member": "Si", "note": "[SiF₅(H₂O)]⁻ + F⁻ ⇌ [SiF₆]²⁻ + H₂O.", "ωB97M-V": 0.6, "PBE0-D3(BJ)": 0.0, "r²SCAN-D4": -0.8, "CCSD(T)": 1.6}, {"member": "Ti", "note": "[TiF₅(H₂O)]⁻ + F⁻ ⇌ [TiF₆]²⁻ + H₂O.", "ωB97M-V": 2.2, "PBE0-D3(BJ)": 1.3, "r²SCAN-D4": 0.9, "CCSD(T)": 3.3}, {"member": "Ge", "note": "[GeF₅(H₂O)]⁻ + F⁻ ⇌ [GeF₆]²⁻ + H₂O.", "ωB97M-V": 3.3, "PBE0-D3(BJ)": 1.6, "r²SCAN-D4": 1.6, "CCSD(T)": 3.7}, {"member": "Zr", "note": "[ZrF₅(H₂O)]⁻ + F⁻ ⇌ [ZrF₆]²⁻ + H₂O.", "ωB97M-V": 4.0, "PBE0-D3(BJ)": 3.5, "r²SCAN-D4": 3.5, "CCSD(T)": 5.0}, {"member": "Mo", "note": "[MoF₅(H₂O)]⁻ + F⁻ ⇌ [MoF₆]²⁻ + H₂O.", "ωB97M-V": -0.7, "PBE0-D3(BJ)": -2.1, "r²SCAN-D4": -1.9}, {"member": "Ru", "note": "[RuF₅(H₂O)]⁻ + F⁻ ⇌ [RuF₆]²⁻ + H₂O.", "ωB97M-V": -1.9, "PBE0-D3(BJ)": -2.8, "r²SCAN-D4": -3.3}, {"member": "Sn", "note": "[SnF₅(H₂O)]⁻ + F⁻ ⇌ [SnF₆]²⁻ + H₂O.", "ωB97M-V": 0.8, "PBE0-D3(BJ)": -0.6, "r²SCAN-D4": -0.9, "CCSD(T)": 2.0}, {"member": "Te", "note": "[TeF₅(H₂O)]⁻ + F⁻ ⇌ [TeF₆]²⁻ + H₂O.", "ωB97M-V": -3.9, "PBE0-D3(BJ)": -3.6, "r²SCAN-D4": -4.6}, {"member": "Ce", "note": "[CeF₅(H₂O)₂]⁻ + F⁻ ⇌ [CeF₆]²⁻ + 2 H₂O.", "ωB97M-V": -0.4, "PBE0-D3(BJ)": 0.0, "r²SCAN-D4": -1.8}, {"member": "Hf", "note": "[HfF₅(H₂O)₂]⁻ + F⁻ ⇌ [HfF₆]²⁻ + 2 H₂O.", "ωB97M-V": 2.1, "PBE0-D3(BJ)": 4.1, "r²SCAN-D4": 1.9, "CCSD(T)": 3.9}], "agreement": {"margin": 0.5, "all methods": {"on_each_member's_sign": {"agree": 7, "disagree": 2, "too_close_to_tell": 1}, "on_each_pair's_order": {"agree": 37, "disagree": 3, "too_close_to_tell": 5}}, "PBE0-D3(BJ) against ωB97M-V": {"on_each_member's_sign": {"agree": 7, "disagree": 1, "too_close_to_tell": 2}, "on_each_pair's_order": {"agree": 37, "disagree": 3, "too_close_to_tell": 5}, "mean_difference": -0.47, "mean_absolute_difference_as_percent_of_the_mean_size": 50.8, "mean_absolute_difference_in_changes_between_members_as_percent_of_their_mean_size": 43.1}, "r²SCAN-D4 against ωB97M-V": {"on_each_member's_sign": {"agree": 7, "disagree": 2, "too_close_to_tell": 1}, "on_each_pair's_order": {"agree": 41, "disagree": 0, "too_close_to_tell": 4}, "mean_difference": -1.15, "mean_absolute_difference_as_percent_of_the_mean_size": 57.8, "mean_absolute_difference_in_changes_between_members_as_percent_of_their_mean_size": 20.1}, "CCSD(T) against ωB97M-V": {"on_each_member's_sign": {"agree": 6, "disagree": 0}, "on_each_pair's_order": {"agree": 11, "disagree": 0, "too_close_to_tell": 4}, "mean_difference": 1.08, "mean_absolute_difference_as_percent_of_the_mean_size": 50.0, "mean_absolute_difference_in_changes_between_members_as_percent_of_their_mean_size": 31.3}}}, {"quantity": "log₁₀ K of binding, with no outer waters", "methods_and_checks": ["Single points in def2-TZVPD and SMD water, with any CCSD(T) in a local approximation (DLPNO) and near its basis limit, on B3LYP-D4's structures and vibrations of the lowest forms that a learned potential proposed, at 25 °C. Each species' form was chosen by ωB97M-V, allowing for outer waters, and so needn't be its lowest without them, or in another method. Against 553 binding constants that were measured, or follow from measured constants, ωB97M-V's values with no outer waters were 9.3 powers of ten off on average (185% of their mean size), with a mean error of +9.3. The other methods' average misses were: PBE0-D3(BJ) 10.0, r²SCAN-D4 10.1, LC-ωPBE-D3(BJ) 10.4, CCSD(T) 9.1 (on 188). Between like-charged cases that differ only in the ion or the ligand, the 2741 changes were off by 121% of their measured mean size, and 93% of the 1754 of a power of ten or more had the right sign. Within one oxidation state, the 2708 changes were off by 120% of their measured mean size, and 93% of the 1736 of a power of ten or more had the right sign. The check of ωB97M-V, whose marks were 2 powers of ten, 50% and 85%, was missed.", {"for": ["Ti"], "about": "The local approximation can err more for a metal's oxo ions than for other species. On seven such reactions it was within 0.04 eV of canonical CCSD(T) for four, and off by 1.0, 2.2 and 2.3 powers of ten for the rest, the last being for HMnO₄'s pKa with no outer waters, which it puts at −2.0 against the canonical −4.3 (about 50% off)."}], "members": [{"member": "Si", "note": "[SiF₅(H₂O)]⁻ + F⁻ ⇌ [SiF₆]²⁻ + H₂O.", "ωB97M-V": 15.5, "PBE0-D3(BJ)": 15.3, "r²SCAN-D4": 16.0, "LC-ωPBE-D3(BJ)": 14.9, "CCSD(T)": 16.4}, {"member": "Ti", "note": "[TiF₅(H₂O)]⁻ + F⁻ ⇌ [TiF₆]²⁻ + H₂O.", "ωB97M-V": 15.0, "PBE0-D3(BJ)": 14.9, "r²SCAN-D4": 15.7, "LC-ωPBE-D3(BJ)": 14.3, "CCSD(T)": 16.2}, {"member": "Ge", "note": "[GeF₅(H₂O)]⁻ + F⁻ ⇌ [GeF₆]²⁻ + H₂O.", "ωB97M-V": 16.8, "PBE0-D3(BJ)": 16.6, "r²SCAN-D4": 17.5, "LC-ωPBE-D3(BJ)": 16.2, "CCSD(T)": 17.2}, {"member": "Zr", "note": "[ZrF₅(H₂O)]⁻ + F⁻ ⇌ [ZrF₆]²⁻ + H₂O.", "ωB97M-V": 16.2, "PBE0-D3(BJ)": 16.0, "r²SCAN-D4": 16.8, "LC-ωPBE-D3(BJ)": 15.7, "CCSD(T)": 17.2}, {"member": "Mo", "note": "[MoF₅(H₂O)]⁻ + F⁻ ⇌ [MoF₆]²⁻ + H₂O.", "ωB97M-V": 14.5, "PBE0-D3(BJ)": 14.3, "r²SCAN-D4": 14.9, "LC-ωPBE-D3(BJ)": 13.8}, {"member": "Ru", "note": "[RuF₅(H₂O)]⁻ + F⁻ ⇌ [RuF₆]²⁻ + H₂O.", "ωB97M-V": 13.7, "PBE0-D3(BJ)": 13.5, "r²SCAN-D4": 14.3, "LC-ωPBE-D3(BJ)": 13.1}, {"member": "Sn", "note": "[SnF₅(H₂O)]⁻ + F⁻ ⇌ [SnF₆]²⁻ + H₂O.", "ωB97M-V": 17.6, "PBE0-D3(BJ)": 17.4, "r²SCAN-D4": 18.4, "LC-ωPBE-D3(BJ)": 17.1, "CCSD(T)": 18.8}, {"member": "Te", "note": "[TeF₅]⁻ + F⁻ ⇌ [TeF₆]²⁻.", "ωB97M-V": -5.1, "PBE0-D3(BJ)": -2.4, "r²SCAN-D4": -0.6, "LC-ωPBE-D3(BJ)": -6.4, "CCSD(T)": -5.4}, {"member": "Ce", "note": "[CeF₅(H₂O)₂]⁻ + F⁻ ⇌ [CeF₆]²⁻ + 2 H₂O.", "ωB97M-V": 15.1, "PBE0-D3(BJ)": 16.4, "r²SCAN-D4": 15.9, "LC-ωPBE-D3(BJ)": 16.2}, {"member": "Hf", "note": "[HfF₅(H₂O)₂]⁻ + F⁻ ⇌ [HfF₆]²⁻ + 2 H₂O.", "ωB97M-V": 19.9, "PBE0-D3(BJ)": 21.1, "r²SCAN-D4": 20.3, "LC-ωPBE-D3(BJ)": 20.8, "CCSD(T)": 21.7}], "agreement": {"margin": 0.5, "all methods": {"on_each_member's_sign": {"agree": 10, "disagree": 0}, "on_each_pair's_order": {"agree": 38, "disagree": 0, "too_close_to_tell": 7}}, "PBE0-D3(BJ) against ωB97M-V": {"on_each_member's_sign": {"agree": 10, "disagree": 0}, "on_each_pair's_order": {"agree": 39, "disagree": 0, "too_close_to_tell": 6}, "mean_difference": 0.39, "mean_absolute_difference_as_percent_of_the_mean_size": 4.4, "mean_absolute_difference_in_changes_between_members_as_percent_of_their_mean_size": 16.4}, "r²SCAN-D4 against ωB97M-V": {"on_each_member's_sign": {"agree": 10, "disagree": 0}, "on_each_pair's_order": {"agree": 41, "disagree": 0, "too_close_to_tell": 4}, "mean_difference": 1.0, "mean_absolute_difference_as_percent_of_the_mean_size": 6.7, "mean_absolute_difference_in_changes_between_members_as_percent_of_their_mean_size": 15.5}, "LC-ωPBE-D3(BJ) against ωB97M-V": {"on_each_member's_sign": {"agree": 10, "disagree": 0}, "on_each_pair's_order": {"agree": 38, "disagree": 0, "too_close_to_tell": 7}, "mean_difference": -0.35, "mean_absolute_difference_as_percent_of_the_mean_size": 5.0, "mean_absolute_difference_in_changes_between_members_as_percent_of_their_mean_size": 12.7}, "CCSD(T) against ωB97M-V": {"on_each_member's_sign": {"agree": 7, "disagree": 0}, "on_each_pair's_order": {"agree": 19, "disagree": 0, "too_close_to_tell": 2}, "mean_difference": 0.886, "mean_absolute_difference_as_percent_of_the_mean_size": 6.4, "mean_absolute_difference_in_changes_between_members_as_percent_of_their_mean_size": 10.1}}}, {"quantity": "the product's shortest bond from the centre to that ligand, in Å", "methods_and_checks": ["B3LYP-D4 in C-PCM water, with no outer waters. Each species' form was chosen by ωB97M-V, allowing for outer waters, and so needn't be its lowest without them, or in another method."], "members": [{"member": "Si", "note": "In [SiF₆]²⁻.", "B3LYP-D4": 1.713}, {"member": "Ti", "note": "In [TiF₆]²⁻.", "B3LYP-D4": 1.883}, {"member": "Ge", "note": "In [GeF₆]²⁻.", "B3LYP-D4": 1.834}, {"member": "Zr", "note": "In [ZrF₆]²⁻.", "B3LYP-D4": 2.033}, {"member": "Mo", "note": "In [MoF₆]²⁻.", "B3LYP-D4": 1.975}, {"member": "Ru", "note": "In [RuF₆]²⁻.", "B3LYP-D4": 1.903}, {"member": "Sn", "note": "In [SnF₆]²⁻.", "B3LYP-D4": 2.006}, {"member": "Te", "note": "In [TeF₆]²⁻.", "B3LYP-D4": 2.115}, {"member": "Ce", "note": "In [CeF₆]²⁻.", "B3LYP-D4": 2.181}, {"member": "Hf", "note": "In [HfF₆]²⁻.", "B3LYP-D4": 2.032}]}]}